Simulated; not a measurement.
{"formula": "La6CoAu2", "space_group": "P2_1/c", "property": "plasma frequency and Fermi velocity", "method": {"name": "r²SCAN", "program": "The DFT code and BoltzTraP2 26.3.1", "known_error": "In our tests on 28 metals, its plasma frequencies missed the measured ones by 13% in the median and were mostly too high, most of all in the magnets Fe and FeSn, at 1.7 and 2.6 times the measured."}, "notes": ["BoltzTraP2 interpolated the bands from 2108 irreducible k-points. The sums over the Fermi surface are at 300 K, without spin–orbit coupling. The plasma frequency is Drude's, unscreened. All electrons are taken to have one mean free path λ, which isn't calculated. Correlations that make electrons heavier are left out.", "The remaining notes are on the crystal's structure and ground state.", "r²SCAN puts the magnetic metals Cr, Fe and Co too low in energy beside many of their compounds, so one that has been made can seem unstable, most of all where that element is among its competing phases."], "values": {"plasma_frequency_eV": 1.88, "rms_fermi_velocity_1e5_m_per_s": 2.18, "resistivity_times_mean_free_path_1e-16_ohm_m2": 32.8, "lowest_plasma_frequency_eV": 1.67, "highest_plasma_frequency_eV": 2.02, "resistivity_times_mean_free_path_along_best_axis_1e-16_ohm_m2": 28.6, "resistivity_times_mean_free_path_along_worst_axis_1e-16_ohm_m2": 40.4}, "structure": {"cell": {"a": 7.123, "b": 7.473, "c": 12.375, "beta": 121.28}, "sites": [["La", "4e", 0.1234, 0.0278, 0.2538], ["La", "4e", 0.2496, 0.6958, 0.0672], ["La", "4e", 0.3502, 0.1909, 0.0559], ["Co", "2a", 0, 0, 0], ["Au", "4e", 0.3127, 0.0918, 0.7683]], "relaxed_in": "r²SCAN", "starting_structure": "a calculated one from the Alexandria database"}, "ground_state": {"method": "r²SCAN", "program": "dft", "energy_above_hull_meV_per_atom": 32, "magnetic_order": "none"}, "notes_on_the_results": {"notes": ["The plasma frequency is 2.02 eV along b, 1.94 at 6° from c and 1.67 at 6° from the normal to the bc plane, with a root mean square of 1.88. On their own k-mesh, these sums have 0.89 states per eV and atom at the Fermi level.", "The resistivity times λ is 28.6 × 10⁻¹⁶ Ω m² along b, 31.5 at 4° from c and 40.4 at 4° from the normal to the bc plane, with a harmonic mean of 32.8."]}, "run_times": {"this_property": ["r²SCAN single point with band energies, 10 runs (18 atoms, 90 k-points): from 45 s (bands at 45 k-points) to 2.9 min (bands at 1,054 k-points) on 16 vCPUs, summing to 16 min.", "BoltzTraP2, band interpolation and Boltzmann transport, 5 runs (18 atoms): from 3 s (13 bands, 45 irreducible k-points) to 22 s (14 bands, 2,108 irreducible k-points) on 4 vCPUs (AMD EPYC), summing to 36 s.", "Together these used 4.4 vCPU-hours."]}}